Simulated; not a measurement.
{"formula": "LiSr2Ge3", "space_group": "Pnnm", "property": "plasma frequency and Fermi velocity", "method": {"name": "r²SCAN", "program": "The DFT code and BoltzTraP2 26.3.1", "known_error": "In our tests on 28 metals, its plasma frequencies missed the measured ones by 13% in the median and were mostly too high, most of all in the magnets Fe and FeSn, at 1.7 and 2.6 times the measured."}, "notes": ["BoltzTraP2 interpolated the bands from 1092 irreducible k-points. The sums over the Fermi surface are at 300 K, without spin–orbit coupling. The plasma frequency is Drude's, unscreened. All electrons are taken to have one mean free path λ, which isn't calculated. Correlations that make electrons heavier are left out."], "values": {"plasma_frequency_eV": 2.37, "rms_fermi_velocity_1e5_m_per_s": 5.5, "resistivity_times_mean_free_path_1e-16_ohm_m2": 48.6, "lowest_plasma_frequency_eV": 0.47, "highest_plasma_frequency_eV": 3.63, "resistivity_times_mean_free_path_along_best_axis_1e-16_ohm_m2": 20.6, "resistivity_times_mean_free_path_along_worst_axis_1e-16_ohm_m2": null}, "structure": {"cell": {"a": 11.103, "b": 11.853, "c": 4.615}, "sites": [["Li", "4g", 0.1403, 0.2142, 0], ["Sr", "4g", 0.1788, 0.928, 0], ["Sr", "4g", 0.4502, 0.1507, 0], ["Ge", "4g", 0.1095, 0.4585, 0], ["Ge", "4g", 0.2463, 0.6354, 0], ["Ge", "4g", 0.4669, 0.5996, 0]], "relaxed_in": "r²SCAN", "starting_structure": "a calculated one from the Materials Project"}, "ground_state": {"method": "r²SCAN", "program": "dft", "energy_above_hull_meV_per_atom": 0, "magnetic_order": "none"}, "notes_on_the_results": {"notes": ["The plasma frequency is 3.63 eV along c, 1.87 along a and 0.47 along b, with a root mean square of 2.37. On their own k-mesh, these sums have 0.18 states per eV and atom at the Fermi level.", "The resistivity times λ is 20.6 × 10⁻¹⁶ Ω m² along c, 81.1 along a and 1200 along b, with a harmonic mean of 48.6. A product of over 999 isn't given as a value, since it is only rough, and the k-mesh's noise can make it far too low."]}, "run_times": {"this_property": ["r²SCAN single point with band energies, 9 runs (24 atoms, 84 k-points): from 21 s (bands at 32 k-points) to 2.7 min (bands at 320 k-points) on 16 vCPUs, summing to 11 min.", "BoltzTraP2, band interpolation and Boltzmann transport, 5 runs (24 atoms, 6 bands): from 3 s (32 irreducible k-points) to 8 s (1,092 irreducible k-points) on 4 vCPUs (AMD EPYC), summing to 20 s.", "Together these used 2.9 vCPU-hours."]}}